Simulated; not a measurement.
{"formula": "LaSc2Ge4", "space_group": "Immm", "property": "relaxed structure and formation energy", "method": {"name": "r²SCAN", "program": "dft", "known_error": "On alloys and other crystals with few anions or none in our tests, it missed measured formation enthalpies by 0.05 eV per atom and volumes by 1.5% on average. Its competing phases and elements may have used any of our builds. Put on one zero, their energies agreed within 0.13 meV per atom in nine of ten, but about one magnetic run in fifty ended in another state."}, "notes": ["A learned potential took the relaxation's first steps, and DFT finished it. No distortion of lower symmetry was looked for, except any that an order of spins or orbitals brings, so the crystal may be unstable against one.", "The hull is built from a list of measured and predicted phases of these elements, in the same method. Most of those were relaxed by a learned potential and then loosely by DFT, which in a few left the potential's cell as it was.", "In our tests the cohesive energies of 22 transition metals missed by 0.4 eV per atom on average, and a compound carries its elements' errors in proportion.", "The states at the Fermi level are averaged over about 0.1 eV.", "A label such as Ge1 counts that element's sites, in the structure's order.", "The formation energy is relative to double hcp La, hcp Sc (ferromagnetic in r²SCAN, unlike the real metal; the moments lower that metal by about 40 meV per Sc atom) and diamond Ge.", "Our list of phases has no other structure of this formula, so none was compared."], "structure": {"cell": {"a": 3.811, "b": 4.163, "c": 19.043}, "sites": [["La", "2a", 0, 0, 0], ["Sc", "4j", 0.5, 0, 0.185], ["Ge", "4i", 0, 0, 0.4183], ["Ge", "4j", 0.5, 0, 0.3305]], "relaxed_in": "r²SCAN", "before_relaxation": {"source": "a calculated one from the Alexandria database", "space_group": "Immm", "cell": {"a": 3.855, "b": 4.18, "c": 18.837}, "sites": [["La", "2a", 0, 0, 0], ["Sc", "4j", 0.5, 0, 0.1841], ["Ge", "4i", 0, 0, 0.4215], ["Ge", "4j", 0.5, 0, 0.3314]]}}, "values": {"formation_energy_eV_per_atom": -0.789, "energy_above_hull_meV_per_atom": 50, "cohesive_energy_eV_per_atom": 4.72, "band_gap_eV": 0.0, "states_at_fermi_level_per_eV_per_atom": 0.38, "unenhanced_sommerfeld_coefficient_mJ_per_K2_per_mol_of_atoms": 0.89, "density_g_per_cm3": 5.71, "volume_Å3_per_atom": 21.58, "magnetic_order": "none", "dimensions_of_bonding": 3, "is_polar": false, "nearest_neighbours_Å": {"Ge–Ge": 2.54, "Sc–Ge": 2.77, "La–Ge": 3.22}, "neighbours": {"La": "8 Ge at 3.22 Å and 2 La at 3.81 Å [4 more Ge at 3.84 Å]", "Sc": "7 Ge (1 at 2.77, 4 at 2.84 and 2 at 2.86 Å)", "Ge1": "2 Ge at 2.54 Å (97° apart), 2 Sc at 2.86 Å and 4 La at 3.22 Å [1 more Ge at 3.11 Å]", "Ge2": "2 Ge at 2.54 Å and 5 Sc (1 at 2.77 and 4 at 2.84 Å)"}, "shortest_distances_of_other_pairs_Å": {"Sc–Sc": 3.75}, "lowest_mixture_of_other_formulas": [{"formula": "ScGe", "space_group": "Cmcm", "share_of_atoms": 0.571, "formation_energy_eV_per_atom": -0.895, "structure_is_from": "the Materials Project"}, {"formula": "La6Ge11", "space_group": "P2_1/c", "share_of_atoms": 0.405, "formation_energy_eV_per_atom": -0.808, "structure_is_from": "the Materials Project"}, {"formula": "Ge", "share_of_atoms": 0.024}], "energy_above_that_mixture_meV_per_atom": 50}, "notes_on_the_results": {"notes": ["No lower state came from starting with parallel or opposed spins."]}, "run_times": {"relaxation_and_ground_state": ["The learned potential PET-MAD, first guess at the structure, which DFT may not use (7 atoms): 10 s on 4 vCPUs (Intel Xeon).", "r²SCAN single point, 8 runs: from 9 s (7 atoms, 200 k-points, light settings) to 35 s (14 atoms, 100 k-points, spin-polarised, light settings) on 4 vCPUs (AMD EPYC), summing to 2.5 min.", "r²SCAN single point, 3 runs (14 atoms, 100 k-points, spin-polarised, light settings): 9 to 11 s each on 16 vCPUs (AMD EPYC), summing to 30 s.", "r²SCAN relaxation (7 atoms, 240 k-points, 6 steps): 23 s on 4 vCPUs (Intel Xeon).", "r²SCAN single point with band energies (7 atoms, 320 k-points, bands at 282 k-points): 11 s on 16 vCPUs (AMD EPYC).", "Together these used 23 vCPU-minutes."]}}